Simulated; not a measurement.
{"formula": "La8IrGe2", "space_group": "C2/m", "property": "electric field gradients and quadrupole couplings", "method": {"name": "r²SCAN", "program": "dft", "known_error": "These runs use the DFT code's usual PAW data, as the ground state did."}, "notes": ["The gradients are for atoms at rest. Vzz is the tensor's principal value of largest size. A coupling is the size of eQVzz/h, for the isotope's tabulated quadrupole moment Q (Stone, IAEA, INDC(NDS)-0833, 2021). A site's number counts its element's sites in the structure's order.", "Spin–orbit coupling is left out, which can move the gradients at and beside Ir. In our tests it moved some heavy elements' by next to nothing, and Bi's in Bi₂Se₃ by over half.", "The gradients are those of the magnetic state, whose order, uneven filling of the orbitals or slight distortion can give a site a gradient or an asymmetry that the structure's symmetry forbids. Where it makes a site's atoms differ, the largest is given. An NQR line leaves out the hyperfine field of that order, which would split it."], "caution": "Some of these results are doubtful; see the notes after them.", "structure": {"cell": {"a": 18.943, "b": 4.369, "c": 8.804, "beta": 96.18}, "sites": [["La", "4i", 0.0963, 0, 0.5334], ["La", "4i", 0.1578, 0, -0.0014], ["La", "4i", 0.2839, 0, 0.6463], ["La", "4i", 0.5026, 0, 0.208], ["Ir", "2a", 0, 0, 0], ["Ge", "4i", 0.3211, 0, 0.2581]], "relaxed_in": "r²SCAN", "starting_structure": "a calculated one from the Alexandria database"}, "values": {"sites": {"La1": {"Vzz_1e21_V_per_m2": 16.2, "asymmetry": 0.12, "isotope": "139La", "quadrupole_coupling_size_MHz": 80.6, "highest_NQR_line_MHz": 17.2}, "La2": {"Vzz_1e21_V_per_m2": -4.15, "asymmetry": 0.68, "isotope": "139La", "quadrupole_coupling_size_MHz": 20.7, "highest_NQR_line_MHz": 4.21}, "La3": {"Vzz_1e21_V_per_m2": 15.4, "asymmetry": 0.11, "isotope": "139La", "quadrupole_coupling_size_MHz": 76.5, "highest_NQR_line_MHz": 16.4}, "La4": {"Vzz_1e21_V_per_m2": 6.95, "asymmetry": 0.24, "isotope": "139La", "quadrupole_coupling_size_MHz": 34.6, "highest_NQR_line_MHz": 7.38}, "Ir": {"Vzz_1e21_V_per_m2": 10.5, "asymmetry": 0.96, "Vzz_axis": "along b", "isotope": "191Ir", "quadrupole_coupling_size_MHz": 207, "highest_NQR_line_MHz": 118}, "Ge": {"Vzz_1e21_V_per_m2": -4.46, "asymmetry": 0.4, "isotope": "73Ge", "quadrupole_coupling_size_MHz": 21.1, "highest_NQR_line_MHz": 3.47}}}, "ground_state": {"method": "r²SCAN", "program": "dft", "energy_above_hull_meV_per_atom": null, "magnetic_order": "antiferromagnetic", "kind_of_order_is_decided_in_this_method": false}, "notes_on_the_results": {"notes": ["By Löwdin's projections in the DFT code, Ir's d orbitals hold 8.06 electrons, and dxy + dx²−y² − (dxz + dyz)/2 − dz² is +0.04, with z along the axis of Vzz. These counts move charge from anions to cations, so they compare only between sites with like neighbours, and to about 0.03 electron. A positive imbalance makes Vzz more positive, but uneven p orbitals, which aren't counted, often outweigh it.", "The gradient at Ir is less sure than the known error says.", "At La1, La2, La3, La4 and Ge, a coarser mesh of k-points may change the gradient by up to a quarter, or by 0.04 × 10²¹ V/m² where it is small.", "Where the asymmetry is near 1, Vzz's sign and axis say little.", "The remaining notes are on the crystal's structure and ground state.", "The magnetic order is undecided, since the lowest states are too close to rank with confidence. DFT often gives a metal weak moments that the real one lacks, so this one's may not be real.", "We don't give the energy above the hull, which is in doubt."]}, "run_times": {"this_property": ["r²SCAN single point with electric field gradients (11 atoms, 576 k-points, spin-polarised): 12 min on 16 vCPUs (Intel Xeon).", "r²SCAN single point with electric field gradients on a coarser k-mesh as a check (11 atoms, 270 k-points, spin-polarised): 2.3 min on 16 vCPUs (Intel Xeon).", "r²SCAN single point (11 atoms, 270 k-points, spin-polarised): 15 min on 16 vCPUs (AMD EPYC).", "Together these used 7.9 vCPU-hours."]}}